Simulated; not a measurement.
{"subject": "2H-MoTe₂ with Br on 1% of the Te sites (2.6×10²⁰ cm⁻³)", "series": ["Dopants on 1% of the Te sites of 2H-MoTe₂ (2.6×10²⁰ cm⁻³)", "Br on Te in 2H-MoTe₂"], "host": {"name": "2H-MoTe₂", "space_group": "P6_3/mmc", "conventional_vectors_ang": {"a": [3.542, 0.0, 0.0], "b": [-1.771, 3.068, 0.0], "c": [0.0, 0.0, 14.181]}, "about": "Its lattice was relaxed beforehand in our DFT code, with r²SCAN+rVV10. It's the bulk layered crystal, and not a monolayer. Where the cell has several layers, only one holds a dopant.", "conduction_edge_at": "0.58 of the way from Γ to K", "valence_edge_at": "Γ"}, "cell": {"about": "One neutral dopant in a periodic cell with the undoped lattice, so the dopants form an ordered array, all of them substitutional, with no pairs, clusters or compensating defects. It doesn't show whether so much can be dissolved, or how much of it would be active in a real sample. In particular, one neutral dopant can't form a negative DX centre by taking another's electron.", "formula": "Mo50Te99Br", "nearest_dopants_apart_ang": 14.2, "vectors_ang": [[0.0, 0.0, -14.181], [8.856, -15.338, 0.0], [-8.856, -15.338, 0.0]]}, "structure": {"method": "r²SCAN+rVV10 in VASP 6.6.1 (our patched build), on a k-mesh of 2×2×2, shifted off Γ, with our own optimiser. PBEsol first relaxed 6 starts with no symmetry in a cell of 72 atoms: the dopant on its site, with its neighbours moved out or in, with a bond broken in either of two ways, and shaken. r²SCAN+rVV10 then relaxed the lowest few there, each with the symmetry that it nearly had, and the best once more with no symmetry and a bond stretched. The lowest, and up to three others that might be lower at this concentration, were then relaxed in this cell. A form with less symmetry is taken only if it's lower by about 0.03 eV. In r²SCAN+rVV10, a dopant whose valence differs from the replaced atom's began with a moment, and unless one is given lost it, or was lower without it. A hybrid's own relaxation, which wasn't run, might trap a carrier that this leaves free.", "site": "Te site, beside 3 Mo", "point_group": "m", "keeps_the_site's_symmetry": false, "dopant's_move_ang": 0.16, "bonds_ang": ["Mo 2.627", "Mo 2.672", "Mo 2.672"], "moment_bohr_magnetons": 1.0, "the_replaced_atom's_bonds_ang": ["Mo 2.722", "Mo 2.722", "Mo 2.722"], "atoms_near_the_dopant_ang": ["Br 0.000 0.000 0.000", "Mo -1.779 -1.027 1.638", "Mo -0.114 2.099 1.649", "Mo 1.761 -1.148 1.649", "Te 0.012 0.007 3.430", "Te 1.731 3.050 -0.135", "Te 3.507 -0.026 -0.135", "Te -1.790 -3.070 -0.159", "Te -3.554 -0.015 -0.159", "Te 1.742 -3.119 -0.196", "Te -1.830 3.068 -0.196", "Te -0.030 2.022 -3.649", "Te 1.736 -1.037 -3.649", "Te -1.795 -1.036 -3.650"], "other_forms": [{"energy_over_it_eV": 0.04, "site": "Te site, beside 3 Mo", "point_group": "3m", "keeps_the_site's_symmetry": true, "dopant's_move_ang": 0.13, "bonds_ang": ["Mo 2.621", "Mo 2.621", "Mo 2.621"]}], "notes": ["Another site or form lies close, and the other methods might prefer it."]}, "lattice_strain": {"method": "r²SCAN+rVV10 in VASP 6.6.1 (our patched build): the doped cell's stress, less the undoped cell's and corrected for the plane waves' cutoff and the forces left on its atoms, over the host's stiffness. This is the strain that would free the cell, to first order, averaged over the dopant's orientations. It includes the free carriers' own effect. The bands below are at the undoped lattice, and the gap's further change is the undoped host's under this strain, in r²SCAN+rVV10.", "known_error": "Against measured lattices, for 17 dopants in Si, Ge, diamond, GaAs, GaSb and two oxides, the median error in the strain over the dopants' density was 0.25 Å³, or 9%, with every sign right, which passed our check. In those oxides, Nb's in SrTiO₃ was 1% too large, and Sn's in In₂O₃ 37% too small. It has no layered host.", "mean_linear_strain_percent": -0.009, "by_axis_percent": {"across c": 0.009, "along c": -0.044}, "linear_strain_over_the_dopants'_density_ang3": -0.33, "gap's_further_change_eV": -0.003}, "bands": {"method": "Each method is a self-consistent run in VASP 6.6.1 (our patched build) on the structure above, with a Gaussian smearing of 0.08 eV and no spin–orbit coupling. Our own script unfolds its orbitals by projecting them on the host's Bloch states. A doped cell's band edge is where most of the weight of the host's edge state has gone, so the dopant's own states may lie in the gap beyond it. Where the dopant splits degenerate states, an edge or valley is the mean of those that fold onto one k-point of the cell. Changes are from the same cell with no dopant, and an edge's own shift is against the mean potential at the cores of the host's atoms beyond the dopant's neighbours. A share on an atom is that of the weight within all the atoms' spheres. Carriers count as free where over half of their orbital (or 35%, if that gives a whole number of them) lies on the host's few states nearest the edge, or nearly all on its nearest dozen, and the edge itself holds some. Two filled orbitals that share one such state evenly count as one. The plane waves reach 330 eV, with the PAW files Br_GW, Mo_sv and Te_GW. Levels are from the doped cell's valence edge, and their ranges are over the k-points that were run. The dopant's own are the states with over a quarter of their weight on it, within the energies that were looked at.", "known_error": "Which of a dopant's carriers are bound, and its own levels, weren't checked against measurements, and one dopant in a cell can't be a mixture of charge states. Mo on 6.25% of In₂O₃'s In sites has no free electrons here in HSE06, though measured Mo-doped films have 2 to 5×10²⁰ cm⁻³. In our tests on F in ZnO and Al in Si, a cutoff of 620 eV with finer grids moved the meta-GGAs' change of gap, Fermi level and mass by at most 1%. For Al in 54 atoms of Si, a finer k-mesh moved HSE06's by 3%, 1% and under 1%. The array's shape matters. For 147 dopants in two shapes of cell, scaled to one concentration, r²SCAN's change of gap differed by a median of 0.012 eV (28% of it), and for one in ten by over 0.04 eV, or more than its own size. ", "r²SCAN, a meta-GGA": {"k_mesh": "2×2×2, shifted off Γ", "spin": "It was started with a moment, and the array's moments are all parallel. An edge's level is the two spins' mean.", "outcome": "It gives no free carriers.", "moment_bohr_magnetons": {"cell": 1.0, "in_the_dopant's_sphere": 0.01, "in_its_neighbours'": 1.18}, "undoped_gap_eV": 0.879, "gap_change_eV": 0.006, "conduction_edge": {"shift_eV": -0.001, "weight_kept_percent": 92, "on_the_dopant_percent": 0.3, "split_in_the_majority_spin_between": [{"shift_eV": -0.011, "weight_percent": 82}, {"shift_eV": 0.084, "weight_percent": 10}], "minority_spin_over_majority_eV": -0.002}, "valence_edge": {"shift_eV": -0.008, "weight_kept_percent": 99, "on_the_dopant_percent": 0.1, "minority_spin_over_majority_eV": 0.014}, "gap_between_the_cell's_filled_and_empty_bands_at_the_k_points_run_eV": 0.21, "next_valleys": [{"band": "conduction", "at": "K", "from_the_edge_when_undoped_eV": 0.138, "change_eV": -0.012}, {"band": "valence", "at": "K", "from_the_edge_when_undoped_eV": 0.071, "change_eV": -0.004}], "conduction_band_at_the_level_that_one_electron_for_each_dopant_would_reach": {"slope_over_the_undoped_band's": 0.98, "at_each_pair_of_k_points": [0.96, 0.99], "with_only_the_seven_nearest_put_down_to_the_array": 0.96, "with_the_array's_own_slowing": 0.92, "weight_kept_percent": 94, "on_the_dopant_percent": 0.2, "on_the_replaced_atom_when_undoped_percent": 0.2}, "impurity_bands_in_the_gap": [{"spin": "majority", "mean_eV": 0.63, "range_eV": [0.58, 0.63], "filled_percent": 100, "on_the_dopant_percent": 3, "on_its_neighbours_percent": 57, "can_hold_electrons": 1}], "energies_looked_at_eV": [-1.2, 1.6], "notes": ["The cell's own gap is narrower than that between these edges, since other states lie between them."]}, "TASK, a meta-GGA made for band gaps": {"k_mesh": "2×2×2, shifted off Γ", "spin": "It was started with a moment, and the array's moments are all parallel. An edge's level is the two spins' mean.", "outcome": "It gives no free carriers.", "moment_bohr_magnetons": {"cell": 1.0, "in_the_dopant's_sphere": 0.01, "in_its_neighbours'": 1.5}, "undoped_gap_eV": 1.086, "gap_change_eV": 0.002, "conduction_edge": {"shift_eV": -0.006, "weight_kept_percent": 91, "on_the_dopant_percent": 0.4, "split_in_the_majority_spin_between": [{"shift_eV": -0.017, "weight_percent": 80}, {"shift_eV": 0.055, "weight_percent": 11}], "minority_spin_over_majority_eV": 0.004}, "valence_edge": {"shift_eV": -0.009, "weight_kept_percent": 99, "on_the_dopant_percent": 0.1, "split_in_the_minority_spin_between": [{"shift_eV": -0.096, "weight_percent": 15}, {"shift_eV": 0.015, "weight_percent": 84}], "minority_spin_over_majority_eV": 0.013}, "gap_between_the_cell's_filled_and_empty_bands_at_the_k_points_run_eV": 0.342, "next_valleys": [{"band": "conduction", "at": "K", "from_the_edge_when_undoped_eV": 0.026, "change_eV": -0.005}, {"band": "valence", "at": "K", "from_the_edge_when_undoped_eV": 0.038, "change_eV": -0.004}], "impurity_bands_in_the_gap": [{"spin": "majority", "mean_eV": 0.69, "range_eV": [0.66, 0.69], "filled_percent": 100, "on_the_dopant_percent": 3, "on_its_neighbours_percent": 57, "can_hold_electrons": 1}], "energies_looked_at_eV": [-1.2, 1.8], "notes": ["The cell's own gap is narrower than that between these edges, since other states lie between them."]}, "LAK, a meta-GGA made for gaps and bonding": {"k_mesh": "2×2×2, shifted off Γ", "spin": "It was started with a moment, and the array's moments are all parallel. An edge's level is the two spins' mean.", "outcome": "It gives no free carriers.", "moment_bohr_magnetons": {"cell": 1.0, "in_the_dopant's_sphere": 0.02, "in_its_neighbours'": 1.41}, "undoped_gap_eV": 0.942, "gap_change_eV": 0.009, "conduction_edge": {"shift_eV": -0.002, "weight_kept_percent": 94, "on_the_dopant_percent": 0.3, "split_in_the_majority_spin_between": [{"shift_eV": -0.011, "weight_percent": 82}, {"shift_eV": 0.069, "weight_percent": 12}], "minority_spin_over_majority_eV": -0.002}, "valence_edge": {"shift_eV": -0.011, "weight_kept_percent": 98, "on_the_dopant_percent": 0.1, "split_in_the_minority_spin_between": [{"shift_eV": -0.104, "weight_percent": 10}, {"shift_eV": 0.006, "weight_percent": 89}], "minority_spin_over_majority_eV": 0.012}, "gap_between_the_cell's_filled_and_empty_bands_at_the_k_points_run_eV": 0.371, "next_valleys": [{"band": "conduction", "at": "K", "from_the_edge_when_undoped_eV": 0.171, "change_eV": -0.017}, {"band": "valence", "at": "K", "from_the_edge_when_undoped_eV": 0.025, "change_eV": -0.004}], "conduction_band_at_the_level_that_one_electron_for_each_dopant_would_reach": {"slope_over_the_undoped_band's": 0.95, "at_each_pair_of_k_points": [0.93, 0.96], "with_only_the_seven_nearest_put_down_to_the_array": 0.95, "with_the_array's_own_slowing": 0.94, "weight_kept_percent": 94, "on_the_dopant_percent": 0.2, "on_the_replaced_atom_when_undoped_percent": 0.2}, "impurity_bands_in_the_gap": [{"spin": "majority", "mean_eV": 0.53, "range_eV": [0.5, 0.53], "filled_percent": 100, "on_the_dopant_percent": 3, "on_its_neighbours_percent": 55, "can_hold_electrons": 1}], "energies_looked_at_eV": [-1.2, 1.7], "notes": ["The cell's own gap is narrower than that between these edges, since other states lie between them."]}, "no_result": {"HSE06": "It wasn't run in this cell."}, "agreement": "The methods agree on the number of free carriers. At the undoped lattice the gap changes by no more than 0.01 eV in r²SCAN, TASK and LAK."}, "run_times": ["PBEsol relaxation of a doped cell in VASP, 8 runs (72 atoms): 746 to 2,302 s each on 8 vCPUs (AMD EPYC, Intel Xeon).", "r²SCAN+rVV10 relaxation of a doped cell in VASP, 6 runs (72 to 150 atoms): 1,502 to 15,728 s each on 32 vCPUs (AMD EPYC, Intel Xeon).", "r²SCAN bands of the doped cell in VASP (150 atoms): 5,142 s on 32 vCPUs (Intel Xeon).", "r²SCAN bands of the undoped cell in VASP (150 atoms): 2,762 s on 32 vCPUs (AMD EPYC).", "TASK bands of the doped cell in VASP (150 atoms): 4,871 s on 32 vCPUs (Intel Xeon).", "TASK bands of the undoped cell in VASP (150 atoms): 3,202 s on 32 vCPUs (AMD EPYC).", "LAK bands of the doped cell in VASP (150 atoms): 4,568 s on 32 vCPUs (AMD EPYC).", "LAK bands of the undoped cell in VASP (150 atoms): 1,851 s on 32 vCPUs (AMD EPYC).", "r²SCAN+rVV10 stress of the doped cell in VASP (150 atoms): 9,187 s on 32 vCPUs (AMD EPYC).", "r²SCAN+rVV10 stress of the undoped cell in VASP (150 atoms): 1,745 s on 32 vCPUs (AMD EPYC)."]}